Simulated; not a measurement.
{"material": "amorphous SiO₂/largely crystalline HfO₂ with an oxide layer of 75% V and 25% Sc", "family": "dipole layers between amorphous silica and largely crystalline hafnia", "design": {"dopant": "V", "codopant": "Sc", "share": 25}, "added_cations_1e14_per_cm2": {"Sc": 1.81, "V": 5.44}, "method": "Learned potentials made this structure. NEP89 quenched the two films, and PET-MAD relaxed them, and then, with every mass set to 25 u, melted the middle of the stack at 5000 K, held it at 3200 K for 4.5 ps, cooled it to 1400 K in 9 ps and then to 100 K, and relaxed it. r²SCAN at 500 eV (PAW, Γ point, dipole correction) then relaxed it for up to 12 steps, towards 0.12 eV/Å. Atoms tagged 0 stayed where the potentials put them, and those tagged 2 moved as one body. The undoped stacks' and crystalline oxides' values were calculated beforehand in the DFT code, with the same PAW files. A threshold shift is the vacuum step of a blank, which is the same stack with a layer of HfO₂, less this stack's.", "check_against_measurements": "This method missed its check: for six elements, differences between mean shifts were 0.32 V off, where 0.25 was allowed and predicting no change gives 0.44. That supports a large change's direction, and not its size. The other quantities are unchecked. Measured with Sc alone, in other stacks: −0.05 V for a whole film of its oxide, with fixed charge taken out (Adachi et al., ECS Transactions 11(4), 157, 2007). No measured shift was compared for V.", "limits": "There is no silicon channel, gate metal or fixed charge, and the layer was put at the interface by hand. The potentials have no explicit long-range electrostatics. PET-MAD's energies favour large dipoles more than r²SCAN's do, so it probably exaggerates differences between layers. The slab's free faces can set its gap. The melt's height is fixed by an assumed volume for each oxide, which the added thickness mostly repeats.", "note": "This is one small glass. Its step scatters from glass to glass by 0.6 to 1.2 V, depending on the layer, so only the mean of many is a prediction. A state's shares are as the DFT code divides it among the atoms, and another division would give other shares.", "zero_of_the_shifts": "The blank only adds HfO₂ to HfO₂, which should shift nothing, yet its vacuum step lies 0.26 ± 0.05 V from that of the stack with no layer, for an unknown cause. So the zero of these shifts is unsure by about that much, and those from the blank were mostly more negative than the measured ones. This layer's mean shift is negative from the blank and positive from the stack with no layer, so the calculation doesn't show which way it moves a threshold.", "threshold_shift_of_all_cells_V": {"mean": -0.127, "standard_error": 0.072, "cells": 121, "mean_from_the_stack_with_no_layer": 0.141}, "r2SCAN": {"vacuum_step_hafnia_less_silica_eV": -0.344, "slab_gap_eV": 1.462, "highest_filled_state_shares": {"Si": 0.0, "O": 0.95, "Hf": 0.05, "V": 0.0, "Sc": 0.0}, "lowest_empty_state_shares": {"Si": 0.0, "O": 0.24, "Hf": 0.01, "V": 0.75, "Sc": 0.0}, "threshold_shift_V": -1.074, "largest_force_left_eV_per_angstrom": 0.166, "dopants": {"Sc": {"effective_coordination_number": 4.3, "oxygen_bond_angstrom": 2.07, "share_of_its_oxygens_on_Si": 0.0, "share_of_its_oxygens_on_Hf": 0.7}, "V": {"effective_coordination_number": 3.71, "oxygen_bond_angstrom": 1.723, "share_of_its_oxygens_on_Si": 0.23, "share_of_its_oxygens_on_Hf": 0.45}}, "Si_O_Si_bridges": 44, "oxygens_on_one_Si": 8, "O_O_bonds": 0}, "structure_from_the_learned_potentials": {"cell_angstrom": [10.5, 10.5, 30.0], "elements": "Si O O Si Si Si Si O O Si Si O Si O O O O O O Si O O Si O O O O Si O Si O Si O O O O O O Si O O O Si O Si O Si Si O Si O Si Si O O Si O O O O O O O Si O Si O O O O O O O O O Hf Hf Hf O O O Hf O Hf O Hf O Hf Hf Hf O O O Hf O O Hf Hf O O Hf Hf O O O Hf O O Hf O O Hf O O O O O Hf Hf O O Hf O O Hf O O Hf Hf O O O O O O O O O O O Hf O O O O O O O O V Sc V V O V O O O O Sc O O V O O O O V O O", "tags": "00011000001101010111011001100101111101110100111110001101111001001010101012121222221222212211211211212121112211121121212211221222211121121121112211111111111111111111111111", "positions_angstrom": [[0.76, 0.581, 6.068], [4.452, 4.374, 8.234], [8.65, 3.185, 6.957], [3.615, 3.444, 12.205], [9.428, 5.166, 10.584], [4.683, 7.5, 6.767], [5.706, 1.906, 6.16], [0.191, 9.733, 6.774], [2.17, 0.05, 5.415], [8.631, 1.666, 6.368], [6.052, 8.525, 10.034], [4.609, 7.869, 10.511], [9.533, 9.768, 7.917], [8.313, 6.88, 13.316], [4.379, 6.017, 6.154], [10.41, 4.506, 11.742], [1.183, 1.844, 6.993], [1.252, 0.578, 11.05], [7.958, 5.221, 11.318], [7.618, 10.2, 12.115], [5.341, 3.475, 5.896], [5.714, 9.931, 9.234], [7.329, 5.733, 12.774], [3.704, 10.429, 7.67], [3.813, 7.754, 8.123], [3.652, 10.085, 12.063], [10.022, 6.654, 10.195], [9.352, 4.511, 7.56], [2.787, 3.875, 6.257], [1.053, 5.204, 12.641], [4.206, 8.718, 5.777], [4.875, 7.191, 13.705], [10.24, 10.0, 9.316], [7.233, 4.514, 13.893], [8.292, 9.698, 13.459], [6.193, 0.481, 12.512], [7.197, 1.58, 5.617], [7.081, 8.974, 11.194], [3.311, 4.29, 9.366], [4.794, 3.503, 13.293], [8.646, 0.603, 7.61], [4.055, 3.717, 10.678], [1.56, 3.396, 7.204], [2.054, 3.38, 8.75], [3.33, 7.38, 9.613], [2.455, 4.477, 12.548], [0.635, 7.612, 10.901], [2.852, 0.763, 11.258], [1.917, 8.103, 10.013], [7.62, 7.162, 7.916], [9.89, 1.242, 5.374], [4.726, 0.668, 8.7], [4.884, 10.182, 13.119], [2.972, 1.992, 12.282], [8.622, 8.436, 7.913], [10.306, 10.34, 10.88], [6.89, 7.254, 9.375], [3.745, 1.107, 9.923], [10.426, 5.452, 16.967], [9.582, 4.357, 9.157], [0.354, 4.46, 6.925], [10.434, 8.887, 11.591], [4.675, 0.869, 5.44], [4.265, 4.461, 6.609], [8.869, 0.493, 11.345], [3.661, 10.243, 6.045], [2.886, 5.814, 9.724], [8.454, 5.859, 7.332], [1.2, 6.731, 12.124], [5.608, 1.663, 7.777], [9.784, 0.814, 16.253], [6.298, 7.531, 7.029], [9.832, 0.112, 18.801], [6.597, 1.579, 24.623], [4.962, 3.451, 18.906], [5.159, 1.578, 23.098], [5.565, 8.547, 19.032], [10.414, 5.073, 23.093], [6.271, 10.327, 22.811], [9.042, 5.072, 24.562], [3.745, 6.833, 22.618], [10.409, 1.577, 23.094], [4.39, 0.258, 14.598], [5.156, 8.579, 23.103], [3.743, 10.331, 22.615], [7.744, 10.326, 24.195], [9.003, 3.318, 22.61], [4.131, 6.628, 16.981], [7.747, 6.825, 24.196], [7.748, 3.322, 24.193], [2.733, 2.457, 15.763], [3.357, 7.876, 18.35], [3.786, 8.583, 24.575], [1.244, 4.898, 18.61], [5.029, 4.075, 16.076], [8.997, 6.828, 22.611], [8.758, 10.219, 20.515], [6.363, 5.0, 19.475], [1.345, 8.578, 24.622], [2.359, 4.845, 20.189], [2.494, 6.828, 24.2], [8.942, 3.336, 20.438], [6.28, 3.326, 22.802], [10.463, 3.267, 18.986], [10.035, 8.542, 17.083], [3.647, 10.493, 20.543], [1.03, 3.325, 22.802], [6.603, 5.074, 24.623], [6.195, 1.733, 19.11], [4.785, 1.682, 17.11], [2.479, 2.7, 18.386], [2.496, 3.325, 24.197], [0.484, 6.842, 18.991], [7.409, 8.966, 19.754], [1.023, 6.827, 22.809], [9.961, 8.584, 20.971], [1.021, 10.328, 22.809], [9.367, 6.683, 20.46], [2.492, 10.329, 24.199], [9.038, 8.577, 24.566], [4.7, 8.744, 20.863], [0.983, 1.461, 19.374], [3.787, 1.578, 24.572], [3.752, 3.324, 22.614], [3.618, 3.435, 20.524], [6.272, 6.828, 22.812], [1.35, 5.075, 24.623], [10.408, 8.578, 23.095], [5.163, 5.075, 23.099], [7.665, 1.464, 20.48], [5.419, 8.71, 13.524], [2.976, 4.986, 17.395], [8.994, 10.328, 22.609], [7.84, 5.161, 20.785], [1.973, 10.107, 19.397], [6.598, 8.577, 24.626], [8.372, 6.429, 18.669], [10.295, 4.993, 20.929], [1.345, 1.581, 24.624], [4.963, 1.642, 20.907], [8.909, 8.252, 14.6], [10.181, 1.545, 20.946], [3.791, 5.076, 24.568], [9.037, 1.572, 24.568], [7.869, 9.474, 15.963], [0.933, 5.546, 14.249], [3.229, 7.301, 13.512], [5.027, 6.652, 15.196], [7.36, 0.689, 17.689], [5.924, 3.567, 14.645], [1.59, 8.647, 18.029], [9.444, 6.767, 17.321], [2.685, 0.648, 15.322], [2.251, 10.191, 16.63], [8.939, 10.337, 17.151], [8.4, 6.812, 16.01], [2.39, 1.723, 20.77], [7.506, 3.408, 18.929], [5.086, 4.874, 20.983], [6.021, 10.449, 16.23], [5.771, 6.282, 12.67], [1.619, 0.416, 14.189], [1.712, 7.144, 14.438], [4.98, 0.021, 19.009], [2.247, 7.285, 16.025], [5.398, 8.817, 17.003], [6.463, 2.092, 15.014], [3.721, 3.004, 17.07], [5.605, 6.508, 18.41], [0.443, 8.248, 14.351]]}, "structure_after_r2SCAN": {"cell_angstrom": [10.5, 10.5, 30.0], "elements": "Si O O Si Si Si Si O O Si Si O Si O O O O O O Si O O Si O O O O Si O Si O Si O O O O O O Si O O O Si O Si O Si Si O Si O Si Si O O Si O O O O O O O Si O Si O O O O O O O O O Hf Hf Hf O O O Hf O Hf O Hf O Hf Hf Hf O O O Hf O O Hf Hf O O Hf Hf O O O Hf O O Hf O O Hf O O O O O Hf Hf O O Hf O O Hf O O Hf Hf O O O O O O O O O O O Hf O O O O O O O O V Sc V V O V O O O O Sc O O V O O O O V O O", "tags": "00011000001101010111011001100101111101110100111110001101111001001010101012121222221222212211211211212121112211121121212211221222211121121121112211111111111111111111111111", "positions_angstrom": [[0.76, 0.581, 6.068], [4.452, 4.374, 8.234], [8.65, 3.185, 6.957], [3.81, 3.441, 12.202], [9.63, 5.163, 10.575], [4.683, 7.5, 6.767], [5.706, 1.906, 6.16], [0.191, 9.733, 6.774], [2.17, 0.05, 5.415], [8.631, 1.666, 6.368], [6.106, 8.527, 10.028], [4.682, 7.841, 10.517], [9.533, 9.768, 7.917], [8.718, 6.881, 13.267], [4.379, 6.017, 6.154], [10.657, 4.518, 11.707], [1.183, 1.844, 6.993], [1.329, 0.567, 11.074], [8.179, 5.234, 11.301], [7.698, 10.177, 12.101], [5.341, 3.475, 5.896], [5.714, 9.92, 9.228], [7.669, 5.783, 12.763], [3.704, 10.429, 7.67], [3.813, 7.754, 8.123], [3.741, 10.103, 12.07], [10.22, 6.645, 10.18], [9.352, 4.511, 7.56], [2.787, 3.875, 6.257], [1.279, 5.217, 12.652], [4.206, 8.718, 5.777], [5.211, 7.206, 13.719], [10.246, 9.982, 9.33], [7.624, 4.526, 13.831], [8.216, 9.644, 13.516], [6.294, 0.511, 12.373], [7.197, 1.58, 5.617], [7.218, 8.981, 11.109], [3.324, 4.285, 9.373], [5.086, 3.481, 13.187], [8.646, 0.603, 7.61], [4.128, 3.711, 10.644], [1.56, 3.396, 7.204], [2.054, 3.38, 8.75], [3.394, 7.377, 9.628], [2.686, 4.495, 12.6], [0.786, 7.612, 10.934], [2.928, 0.778, 11.288], [2.021, 8.162, 10.029], [7.62, 7.162, 7.916], [9.89, 1.242, 5.374], [4.726, 0.668, 8.7], [5.03, 10.214, 13.065], [3.093, 2.017, 12.292], [8.622, 8.436, 7.913], [10.394, 10.318, 10.891], [6.909, 7.231, 9.371], [3.771, 1.124, 9.92], [11.13, 5.634, 17.098], [9.582, 4.357, 9.157], [0.354, 4.46, 6.925], [10.532, 8.866, 11.635], [4.675, 0.869, 5.44], [4.265, 4.461, 6.609], [8.994, 0.469, 11.428], [3.661, 10.243, 6.045], [2.913, 5.818, 9.737], [8.454, 5.859, 7.332], [1.425, 6.74, 12.12], [5.608, 1.663, 7.777], [10.824, 1.127, 16.488], [6.298, 7.531, 7.029], [10.736, 0.201, 18.893], [7.502, 1.671, 24.651], [5.844, 3.562, 18.878], [6.064, 1.67, 23.126], [6.467, 8.669, 18.924], [11.32, 5.165, 23.121], [7.176, 10.419, 22.839], [9.947, 5.164, 24.59], [4.651, 6.925, 22.646], [11.314, 1.67, 23.123], [4.713, 0.307, 14.555], [6.062, 8.671, 23.131], [4.649, 10.423, 22.643], [8.65, 10.418, 24.224], [9.909, 3.41, 22.638], [4.769, 6.501, 17.044], [8.652, 6.918, 24.224], [8.653, 3.415, 24.222], [3.412, 2.451, 15.923], [4.175, 7.981, 18.181], [4.691, 8.675, 24.603], [1.944, 5.028, 18.812], [5.641, 4.132, 15.942], [9.902, 6.92, 22.639], [9.623, 10.314, 20.569], [7.228, 5.122, 19.47], [2.25, 8.67, 24.651], [3.24, 4.859, 20.216], [3.4, 6.92, 24.228], [9.79, 3.406, 20.466], [7.185, 3.418, 22.83], [11.34, 3.298, 19.035], [10.837, 8.656, 17.336], [4.57, 10.559, 20.577], [1.936, 3.418, 22.83], [7.508, 5.166, 24.651], [7.064, 1.84, 19.1], [5.689, 1.772, 17.082], [3.484, 2.537, 18.524], [3.401, 3.418, 24.225], [1.312, 6.969, 19.129], [8.276, 9.108, 19.745], [1.929, 6.92, 22.838], [10.815, 8.685, 21.008], [1.927, 10.421, 22.837], [10.176, 6.804, 20.511], [3.397, 10.421, 24.227], [9.943, 8.67, 24.594], [5.618, 8.826, 20.824], [1.893, 1.504, 19.495], [4.692, 1.67, 24.6], [4.658, 3.416, 22.642], [4.53, 3.486, 20.559], [7.177, 6.921, 22.84], [2.256, 5.167, 24.651], [11.314, 8.67, 23.123], [6.069, 5.167, 23.127], [8.549, 1.57, 20.463], [5.555, 8.73, 13.359], [3.628, 4.915, 17.503], [9.899, 10.42, 22.637], [8.707, 5.254, 20.806], [2.846, 10.14, 19.543], [7.503, 8.669, 24.654], [9.104, 6.638, 18.719], [11.17, 5.097, 20.87], [2.25, 1.673, 24.652], [5.878, 1.744, 20.914], [9.42, 8.334, 14.441], [11.044, 1.634, 21.008], [4.696, 5.169, 24.596], [9.943, 1.665, 24.596], [9.007, 9.797, 15.861], [1.167, 5.55, 14.262], [3.571, 7.076, 13.528], [5.518, 6.843, 15.24], [8.313, 0.892, 17.655], [6.331, 3.531, 14.474], [2.338, 8.723, 18.209], [10.164, 6.973, 17.358], [3.148, 0.687, 15.429], [2.85, 10.198, 16.754], [9.909, 10.571, 17.214], [9.143, 7.074, 15.997], [3.277, 1.787, 20.895], [8.378, 3.53, 18.951], [5.985, 4.946, 20.993], [7.084, 10.684, 16.095], [6.118, 6.308, 12.699], [1.982, 0.515, 14.376], [2.116, 7.049, 14.529], [5.844, 0.132, 19.007], [2.759, 7.115, 16.052], [6.548, 9.123, 16.976], [6.968, 2.068, 14.786], [4.501, 2.98, 17.153], [6.358, 6.575, 18.352], [0.95, 8.293, 14.388]]}, "run_times": ["melt and quench of 2 cells with the learned potential PET-MAD, 64 runs (170 atoms): 3,135 to 6,532 s each on 4 vCPUs (AMD EPYC).", "r²SCAN relaxation, 127 runs (170 atoms): 95 to 1,466 s each on 16 vCPUs (AMD EPYC, Intel Xeon).", "HSE06 single point, 4 runs (170 atoms): 606 to 835 s each on 16 vCPUs (AMD EPYC)."]}